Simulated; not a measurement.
{"formula": "RbCa2NpO6", "space_group": "R3", "property": "band gap", "method": {"name": "HSE06, without phonons or spin–orbit coupling, but for the values that name the coupling", "program": "dft", "known_error": "In our three tests on gaps that end in an empty f level, HSE06 without spin–orbit coupling lay 0 to 1.1 eV above the measured optical gap."}, "notes": ["The change that spin–orbit coupling makes to the gap is from HSE06 made self-consistent with it.", "Coordinates of k are in the reciprocal axes of the conventional cell."], "structure": {"cell": {"a": 5.948, "c": 16.008}, "sites": [["Rb", "3a", 0, 0, 0], ["Ca", "3a", 0, 0, 0.2146], ["Ca", "3a", 0, 0, 0.7372], ["Np", "3a", 0, 0, 0.5344], ["O", "9b", 0.0051, 0.3001, 0.4705], ["O", "9b", 0.1139, 0.7332, 0.281]], "relaxed_in": "r²SCAN", "starting_structure": "a calculated one from the Alexandria database"}, "values": {"band_gap_eV": 3.3, "gap_type": "direct", "valence_top_at": "zone-boundary point k = (0, 0, 1.5)", "conduction_bottom_at": "zone-boundary point k = (0, 0, 1.5)", "least_direct_gap_eV": 3.3, "band_gap_with_spin_orbit_eV": 2.95, "least_direct_gap_with_spin_orbit_eV": 2.95}, "ground_state": {"method": "r²SCAN", "program": "dft", "energy_above_hull_meV_per_atom": 92, "band_gap_eV": 1.61, "band_gap_with_spin_orbit_eV": 1.31, "magnetic_order": "none"}, "notes_on_the_results": {"notes": ["The conduction bands are as low at Γ, to within 0.01 eV."]}, "run_times": {"this_property": ["HSE06 single point (10 atoms, 4×4×4 k-mesh): 38 s on 16 vCPUs (Intel Xeon).", "HSE06 single point with band energies (10 atoms, 25 k-points, bands at 3 k-points): 35 s on 16 vCPUs (Intel Xeon).", "HSE06+SOC single point with band energies (10 atoms, 25 k-points, bands at 3 k-points): 2.1 min on 16 vCPUs (Intel Xeon).", "Together these used 53 vCPU-minutes."]}}